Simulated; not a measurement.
{"series": "Wet etching by water, with 3 further water molecules: M–H with three M′H₃ groups", "what_changes": "the elements M and M′", "about": "These values are gathered from the members' own records, and the series may have further members that aren't given here. A pair of members is compared in the methods that have both. The methods disagree on it if two put it in opposite orders, each by more than any stated margin, and it's otherwise too close to tell if one is within that margin. Signs are counted likewise. A percentage is null where the mean size is within the margin. Agreement between methods doesn't show that they're right.", "quantities": [{"quantity": "the free-energy barrier at 25 °C, in kJ/mol, as the largest rise from the separate reactants, their complex or an intermediate", "methods_and_checks": ["Each cluster is a free molecule, whose name gives the bond that breaks after a dash, or as atoms 1 and 2 of its SMILES, and one step's rate isn't a film's etch rate. The functionals' values are def2-TZVPD single points by PySCF 2.15.1, in SMD water unless another continuum is named, on B3LYP-D4's structures, which a learned potential proposed, and with B3LYP-D4's vibrations. Any CCSD(T) is Psi4 1.11's DLPNO, with MP2's correction to the basis limit and ωB97M-V's solvation. The separate reactants are the cluster alone, and the etchant with its waters, each at 1 mol/L but for water, which is pure. Every method's barrier is along the path whose top is the lowest found by ωB97M-V, though it may start from a minimum beside that path, and every method's highest free energy is on that same path, which needn't be the lowest by the other methods. These calculations missed their check against measurements. ωB97M-V's barriers are 13 kJ/mol (17%) off on average for molecules in water, and order 49 of 53 clearly different pairs rightly, but its differences are about as far off as the measured ones are large. Against films' etch rates it's 27 kJ/mol (30%) off for Si, Ge and their compounds, and 44 (54%) too low for metals' oxides. It orders only 24 of 35 clear pairs of films rightly, and wrongly makes nitride faster than silica in dilute HF, and Ge slower than Si in H₂O₂."], "members": [{"member": "Si(SiH₃)₃–H", "note": "Associative.", "ωB97M-V": 145.2, "PBE0-D3(BJ)": 131.3, "r²SCAN-D4": 123.5, "LC-ωPBE-D3(BJ)": 146.7, "CCSD(T)": 160.9, "ωB97M-V in C-PCM": 155.5}, {"member": "Si(GeH₃)₃–H", "note": "Associative.", "ωB97M-V": 144.3, "PBE0-D3(BJ)": 130.5, "r²SCAN-D4": 119.6, "LC-ωPBE-D3(BJ)": 145.9, "ωB97M-V in C-PCM": 151.4}, {"member": "Ge(SiH₃)₃–H", "note": "Direct.", "ωB97M-V": 196.5, "PBE0-D3(BJ)": 187.9, "r²SCAN-D4": 181.5, "LC-ωPBE-D3(BJ)": 199.3, "CCSD(T)": 216.3, "ωB97M-V in C-PCM": 219.5}, {"member": "Ge(GeH₃)₃–H", "note": "Direct.", "ωB97M-V": 197.5, "PBE0-D3(BJ)": 188.5, "r²SCAN-D4": 177.2, "LC-ωPBE-D3(BJ)": 199.7, "ωB97M-V in C-PCM": 211.3}], "agreement": {"margin": 4.0, "all methods": {"on_each_member's_sign": {"agree": 4, "disagree": 0}, "on_each_pair's_order": {"agree": 4, "disagree": 0, "too_close_to_tell": 2}}, "PBE0-D3(BJ) against ωB97M-V": {"on_each_member's_sign": {"agree": 4, "disagree": 0}, "on_each_pair's_order": {"agree": 4, "disagree": 0, "too_close_to_tell": 2}, "mean_difference": -11.3, "mean_absolute_difference_as_percent_of_the_mean_size": 6.6, "mean_absolute_difference_in_changes_between_members_as_percent_of_their_mean_size": 9.8}, "r²SCAN-D4 against ωB97M-V": {"on_each_member's_sign": {"agree": 4, "disagree": 0}, "on_each_pair's_order": {"agree": 4, "disagree": 0, "too_close_to_tell": 2}, "mean_difference": -20.4, "mean_absolute_difference_as_percent_of_the_mean_size": 12.0, "mean_absolute_difference_in_changes_between_members_as_percent_of_their_mean_size": 14.5}, "LC-ωPBE-D3(BJ) against ωB97M-V": {"on_each_member's_sign": {"agree": 4, "disagree": 0}, "on_each_pair's_order": {"agree": 4, "disagree": 0, "too_close_to_tell": 2}, "mean_difference": 2.02, "mean_absolute_difference_as_percent_of_the_mean_size": 1.2, "mean_absolute_difference_in_changes_between_members_as_percent_of_their_mean_size": 2.1}, "ωB97M-V in C-PCM against ωB97M-V": {"on_each_member's_sign": {"agree": 4, "disagree": 0}, "on_each_pair's_order": {"agree": 4, "disagree": 0, "too_close_to_tell": 2}, "mean_difference": 13.6, "mean_absolute_difference_as_percent_of_the_mean_size": 7.9, "mean_absolute_difference_in_changes_between_members_as_percent_of_their_mean_size": 24.3}, "CCSD(T) against ωB97M-V": {"on_each_member's_sign": {"agree": 2, "disagree": 0}, "on_each_pair's_order": {"agree": 1, "disagree": 0}, "mean_difference": 17.8, "mean_absolute_difference_as_percent_of_the_mean_size": 10.4, "mean_absolute_difference_in_changes_between_members_as_percent_of_their_mean_size": 8.0}}}, {"quantity": "the path's highest free energy above the separate reactants at 25 °C, in kJ/mol", "methods_and_checks": ["Each cluster is a free molecule, whose name gives the bond that breaks after a dash, or as atoms 1 and 2 of its SMILES, and one step's rate isn't a film's etch rate. The functionals' values are def2-TZVPD single points by PySCF 2.15.1, in SMD water unless another continuum is named, on B3LYP-D4's structures, which a learned potential proposed, and with B3LYP-D4's vibrations. Any CCSD(T) is Psi4 1.11's DLPNO, with MP2's correction to the basis limit and ωB97M-V's solvation. The separate reactants are the cluster alone, and the etchant with its waters, each at 1 mol/L but for water, which is pure. Every method's barrier is along the path whose top is the lowest found by ωB97M-V, though it may start from a minimum beside that path, and every method's highest free energy is on that same path, which needn't be the lowest by the other methods. These calculations missed their check against measurements. ωB97M-V's barriers are 13 kJ/mol (17%) off on average for molecules in water, and order 49 of 53 clearly different pairs rightly, but its differences are about as far off as the measured ones are large. Against films' etch rates it's 27 kJ/mol (30%) off for Si, Ge and their compounds, and 44 (54%) too low for metals' oxides. It orders only 24 of 35 clear pairs of films rightly, and wrongly makes nitride faster than silica in dilute HF, and Ge slower than Si in H₂O₂."], "members": [{"member": "Si(SiH₃)₃–H", "ωB97M-V": 145.2, "PBE0-D3(BJ)": 131.3, "r²SCAN-D4": 123.5, "LC-ωPBE-D3(BJ)": 146.7, "CCSD(T)": 160.9, "ωB97M-V in C-PCM": 155.5}, {"member": "Si(GeH₃)₃–H", "ωB97M-V": 144.3, "PBE0-D3(BJ)": 130.5, "r²SCAN-D4": 119.6, "LC-ωPBE-D3(BJ)": 145.9, "ωB97M-V in C-PCM": 151.4}, {"member": "Ge(SiH₃)₃–H", "ωB97M-V": 196.5, "PBE0-D3(BJ)": 187.9, "r²SCAN-D4": 181.5, "LC-ωPBE-D3(BJ)": 199.3, "CCSD(T)": 216.3, "ωB97M-V in C-PCM": 219.5}, {"member": "Ge(GeH₃)₃–H", "ωB97M-V": 197.5, "PBE0-D3(BJ)": 188.5, "r²SCAN-D4": 177.2, "LC-ωPBE-D3(BJ)": 199.7, "ωB97M-V in C-PCM": 211.3}], "agreement": {"margin": 4.0, "all methods": {"on_each_member's_sign": {"agree": 4, "disagree": 0}, "on_each_pair's_order": {"agree": 4, "disagree": 0, "too_close_to_tell": 2}}, "PBE0-D3(BJ) against ωB97M-V": {"on_each_member's_sign": {"agree": 4, "disagree": 0}, "on_each_pair's_order": {"agree": 4, "disagree": 0, "too_close_to_tell": 2}, "mean_difference": -11.3, "mean_absolute_difference_as_percent_of_the_mean_size": 6.6, "mean_absolute_difference_in_changes_between_members_as_percent_of_their_mean_size": 9.8}, "r²SCAN-D4 against ωB97M-V": {"on_each_member's_sign": {"agree": 4, "disagree": 0}, "on_each_pair's_order": {"agree": 4, "disagree": 0, "too_close_to_tell": 2}, "mean_difference": -20.4, "mean_absolute_difference_as_percent_of_the_mean_size": 12.0, "mean_absolute_difference_in_changes_between_members_as_percent_of_their_mean_size": 14.5}, "LC-ωPBE-D3(BJ) against ωB97M-V": {"on_each_member's_sign": {"agree": 4, "disagree": 0}, "on_each_pair's_order": {"agree": 4, "disagree": 0, "too_close_to_tell": 2}, "mean_difference": 2.02, "mean_absolute_difference_as_percent_of_the_mean_size": 1.2, "mean_absolute_difference_in_changes_between_members_as_percent_of_their_mean_size": 2.1}, "ωB97M-V in C-PCM against ωB97M-V": {"on_each_member's_sign": {"agree": 4, "disagree": 0}, "on_each_pair's_order": {"agree": 4, "disagree": 0, "too_close_to_tell": 2}, "mean_difference": 13.6, "mean_absolute_difference_as_percent_of_the_mean_size": 7.9, "mean_absolute_difference_in_changes_between_members_as_percent_of_their_mean_size": 24.3}, "CCSD(T) against ωB97M-V": {"on_each_member's_sign": {"agree": 2, "disagree": 0}, "on_each_pair's_order": {"agree": 1, "disagree": 0}, "mean_difference": 17.8, "mean_absolute_difference_as_percent_of_the_mean_size": 10.4, "mean_absolute_difference_in_changes_between_members_as_percent_of_their_mean_size": 8.0}}}, {"quantity": "the free energy of the whole reaction with the neutral reagent, between separate molecules with no explicit water at 25 °C, in kJ/mol", "methods_and_checks": ["Each cluster is a free molecule, whose name gives the bond that breaks after a dash, or as atoms 1 and 2 of its SMILES, and one step's rate isn't a film's etch rate. The functionals' values are def2-TZVPD single points by PySCF 2.15.1, in SMD water unless another continuum is named, on B3LYP-D4's structures, which a learned potential proposed, and with B3LYP-D4's vibrations. Any CCSD(T) is Psi4 1.11's DLPNO, with MP2's correction to the basis limit and ωB97M-V's solvation. The separate reactants are the cluster alone, and the etchant with its waters, each at 1 mol/L but for water, which is pure.", "Against eight measured equilibria, ωB97M-V's net reactions are 28 kJ/mol (109%) too favourable for the four in which HF replaces a borate's OH, and 6 (47%) off on average for the rest."], "members": [{"member": "Si(SiH₃)₃–H", "ωB97M-V": -34.3, "PBE0-D3(BJ)": -27.4, "r²SCAN-D4": -38.5, "LC-ωPBE-D3(BJ)": -30.3, "CCSD(T)": -31.4, "ωB97M-V in C-PCM": -41.6}, {"member": "Si(GeH₃)₃–H", "ωB97M-V": -39.4, "PBE0-D3(BJ)": -31.9, "r²SCAN-D4": -43.9, "LC-ωPBE-D3(BJ)": -35.0, "CCSD(T)": -37.6, "ωB97M-V in C-PCM": -46.9}, {"member": "Ge(SiH₃)₃–H", "ωB97M-V": 17.2, "PBE0-D3(BJ)": 22.4, "r²SCAN-D4": 12.1, "LC-ωPBE-D3(BJ)": 21.8, "CCSD(T)": 21.6, "ωB97M-V in C-PCM": 13.3}, {"member": "Ge(GeH₃)₃–H", "ωB97M-V": 9.2, "PBE0-D3(BJ)": 14.6, "r²SCAN-D4": 3.7, "LC-ωPBE-D3(BJ)": 13.9, "CCSD(T)": 12.6, "ωB97M-V in C-PCM": 7.8}], "agreement": {"margin": 4.0, "all methods": {"on_each_member's_sign": {"agree": 3, "disagree": 0, "too_close_to_tell": 1}, "on_each_pair's_order": {"agree": 6, "disagree": 0}}, "PBE0-D3(BJ) against ωB97M-V": {"on_each_member's_sign": {"agree": 4, "disagree": 0}, "on_each_pair's_order": {"agree": 6, "disagree": 0}, "mean_difference": 6.25, "mean_absolute_difference_as_percent_of_the_mean_size": 25.0, "mean_absolute_difference_in_changes_between_members_as_percent_of_their_mean_size": 3.9}, "r²SCAN-D4 against ωB97M-V": {"on_each_member's_sign": {"agree": 3, "disagree": 0, "too_close_to_tell": 1}, "on_each_pair's_order": {"agree": 6, "disagree": 0}, "mean_difference": -4.83, "mean_absolute_difference_as_percent_of_the_mean_size": 19.3, "mean_absolute_difference_in_changes_between_members_as_percent_of_their_mean_size": 2.1}, "LC-ωPBE-D3(BJ) against ωB97M-V": {"on_each_member's_sign": {"agree": 4, "disagree": 0}, "on_each_pair's_order": {"agree": 6, "disagree": 0}, "mean_difference": 4.42, "mean_absolute_difference_as_percent_of_the_mean_size": 17.7, "mean_absolute_difference_in_changes_between_members_as_percent_of_their_mean_size": 1.1}, "CCSD(T) against ωB97M-V": {"on_each_member's_sign": {"agree": 4, "disagree": 0}, "on_each_pair's_order": {"agree": 6, "disagree": 0}, "mean_difference": 3.12, "mean_absolute_difference_as_percent_of_the_mean_size": 12.5, "mean_absolute_difference_in_changes_between_members_as_percent_of_their_mean_size": 3.9}, "ωB97M-V in C-PCM against ωB97M-V": {"on_each_member's_sign": {"agree": 4, "disagree": 0}, "on_each_pair's_order": {"agree": 6, "disagree": 0}, "mean_difference": -5.03, "mean_absolute_difference_as_percent_of_the_mean_size": 20.1, "mean_absolute_difference_in_changes_between_members_as_percent_of_their_mean_size": 10.2}}}]}